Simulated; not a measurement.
{"fragment": "Mo(C6H6)2", "formula": "MoC12H12", "covered_by": "H*, 18 in the cell, or 10.8 a nm²", "abbreviations": {"C6H6": "benzene, C6H6"}, "face": "Mo(321)", "about": "Part of a network of reactions for the thermal atomic layer deposition of Mo on itself. The slab was cut from the crystal at rev-vdW-DF2's lattice (a = 3.149 Å), and is 8.2 Å thick, with its lowest 45% of atoms held. It has narrow (110) terraces, between close-packed steps. In rev-vdW-DF2's tests of this slab with Cl, CO and an adatom, a finer k-mesh than the energies' moved an energy of adsorption by up to 0.02 eV (0.9%), a wider cell (where the site was the same) by 0.010 eV (0.5%), and more held layers by 0.007 eV (0.4%), where the percentages are of those energies' mean size.", "method": "Plane-wave PAW DFT in our DFT code. rev-vdW-DF2 made the structures and vibrations, from starts that learned potentials proposed, and r²SCAN+rVV10, optB88-vdW and RPBE are single points on those structures. optB88-vdW is close kin to rev-vdW-DF2, so their agreement shows little. RPBE has no dispersion, so it binds large fragments too weakly, to the slab and to each other. A star marks what is adsorbed. Energies are electronic, with no zero-point energy unless they say so. PET-MAD ran with D3 dispersion. The slab is Mo99, with its lowest 45 atoms held, in a cell of 1.67 nm² by 25 Å, with a dipole correction. Its k-mesh is 2×2 shifted for structures and 2×2 shifted for energies, which are extrapolated from a Gaussian smearing of 0.2 eV. Each energy had a search for lower electronic states. rev-vdW-DF2's also tested for a magnet, and the other methods have spin only where it found one. In a bond or a structure the slab's atoms are marked (s) and the layer's (l), and z is from the slab's highest atom under the layer alone. Atoms count as bonded within 1.22 times the sum of their covalent radii plus 0.1 Å, and hollows of different stacking aren't told apart. Wavenumbers are with the slab held still, so by the reduced mass the stretch of a bond to one of its atoms is too low, by up to about half where that atom is much the lighter. The layer is held still too, so the stretch of a heavy atom's bond to one of its light atoms can be several times too low. The layer's copies are spectators, and whatever the equation names is added to them. Every structure has that same count, which stay whole on the slab but are arranged anew, and its energy is taken against the layer alone, as its own search arranged it, which needn't be the lowest way. What is added can squeeze the spectators into the rest of a small cell, which can cost more than on a wide face at this coverage. Only a metal atom that is added, bare or in a complex, may bond to spectators, and not if one of its ligands is their like. Any other bond to one counts as another species, and so as another step. Whether such a layer would form, or last at a process's temperature, isn't tested here.", "the_layer_alone_in_rev-vdW-DF2": {"copies_by_their_bonds": {"H to 2 Mo": 9, "H to 3 Mo": 9}}, "known_errors": ["Against 9 binding energies of H, O and small molecules on Ru, Rh and Ir, derived from measurements, the mean absolute error was 0.33 eV (29% of the mean size) in rev-vdW-DF2, 0.49 (43%) in r²SCAN+rVV10, 0.33 (29%) in optB88-vdW and 0.29 (25%) in RPBE. In rev-vdW-DF2, all of them were too strong. RPBE's error is mostly that of NH₃ and two alkanes, which it binds too weakly or not at all. In rev-vdW-DF2, 7 differences between them of over 0.2 eV (0.61 on average) were 25% off, and 100% had the right sign. So rev-vdW-DF2 missed our pass mark (0.2 eV and 25%, with differences under 50% off and 85% right in sign). Trends between faces are barely tested. No measured case had a halogen, a precursor or a large ligand, or was on Mo or a compound.", "In all 26 whole reactions that were checked against tabulated enthalpies (of metal halides, carbonyls and RuO₄), all four methods put the way from the gaseous precursor to the film too far uphill, by a mean 1.6 to 1.9 eV a molecule (47% to 57% of the mean size). Their spread doesn't show this error, and how it's shared among the steps is unknown.", "That check is of clean faces. Among spectators only two values were checked, water's binding among O on Ru and CO's barrier to burning among O on Rh (with 0.44 of a layer, against the measured 0.5), and the mean absolute error was 0.18 eV (20% of the mean size) in rev-vdW-DF2, 0.33 (37%) in r²SCAN+rVV10, 0.18 (21%) in optB88-vdW and 0.27 (30%) in RPBE. These are too few for a pass.", "A lower arrangement may exist. A fragment that is no step's reactant has seldom had such a start.", "Of 161 random states and tops on covered faces, a search twice as long from another seed found one lower by over 0.1 eV for 29 (18%), by 1.12 eV at most, and only a higher one for 25. It found one for 1 of the 2 that had none.", "In 14 random cases with no spin in the narrower cells, VASP's r²SCAN+rVV10 gave the saddles' heights over their two ends within 0.008 eV of this program's on average (1.0% of their mean size), and 0.04 eV at worst."], "search": "The learned potential PET-MAD relaxed 56 starts, and then 32 changes to the lowest. The starts brought the free molecule down onto the layer or into a hole in it, or took its poses from the clean face, so a lower form may lie behind a barrier. One more had DFT's state on the clean face, held while the spectators settled. Some were set aside, as it broke up (1 start). Another learned potential relaxed the lowest again. DFT relaxed 6 of the proposed structures. The given state is from one that was taken from the path of a step.", "reaction": "Mo(C6H6)2(g) → Mo(C6H6)2*", "its_energy_eV": {"covered": {"rev-vdW-DF2": -3.35, "r²SCAN+rVV10": -3.73, "optB88-vdW": -2.86, "RPBE": -0.15, "range": "3.58 eV, 142% of their mean size (0.87 eV without RPBE)", "signs": "agree"}, "clean": {"rev-vdW-DF2": -5.3, "r²SCAN+rVV10": -5.86, "optB88-vdW": -5.04, "RPBE": -2.62}}, "rise_from_the_clean_face_eV": {"rev-vdW-DF2": 1.95, "r²SCAN+rVV10": 2.13, "optB88-vdW": 2.18, "RPBE": 2.47, "range": "0.52 eV, 24% of their mean size (0.23 eV without RPBE)", "signs": "agree"}, "entrance": "PET-MAD pressed the molecule through the layer onto the slab and lifted it off in several ways, and DFT relaxed only the highest point of the lowest one or two, with the height of its centre held and springs that keep its bonds from stretching far, which can raise it. A point whose layer then moved by over 0.8 Å is passed over, so the easiest way in may be lower. It lay 2.2 Å from the slab, and at -0.25 eV against the free molecule in rev-vdW-DF2. So no clear barrier over the gas was seen, but the potential may hide one further in. In rev-vdW-DF2 it takes 1.6 eV/Å to hold it there, so it's on a steep slope, and the top lies elsewhere.", "in_rev-vdW-DF2": {"bonded": "Mo to 6 Mo; C to 2 Mo (×4); C to 1 Mo (×4); C to 3 Mo; Mo to a spectator's H", "bonded_on_the_clean_face": "Mo to 6 Mo; C to 2 Mo (×4); C to 1 Mo (×5)", "bonds_to_the_slab_Å": {"Mo1–Mo(s)": [2.68, 2.7, 2.73, 2.97, 3.13, 3.13], "C2–Mo(s)": [2.36, 2.62], "C4–Mo(s)": [2.39, 2.52], "C6–Mo(s)": [2.18], "C8–Mo(s)": [2.42, 2.65, 2.68], "C10–Mo(s)": [2.22], "C12–Mo(s)": [2.44, 2.5], "C14–Mo(s)": [2.37], "C16–Mo(s)": [2.34, 2.49], "C18–Mo(s)": [2.31]}, "own_bonds_Å": {"C2–C4": 1.48, "Mo1–C6": 2.61, "C4–C6": 1.48, "C6–C8": 1.48, "C8–C10": 1.44, "C2–C12": 1.47, "C10–C12": 1.43, "Mo1–C14": 2.42, "C14–C16": 1.49, "C16–C18": 1.44, "Mo1–C20": 2.43, "C18–C20": 1.5, "Mo1–C22": 2.29, "C20–C22": 1.44, "Mo1–C24": 2.24, "C14–C24": 1.46, "C22–C24": 1.42}, "bader_charge_e": -1.38, "bader_charges_e": {"Mo1": 0.67, "C2": -0.22, "C4": -0.23, "C6": -0.27, "C8": -0.23, "C10": -0.16, "C12": -0.23, "C14": -0.24, "C16": -0.26, "C18": -0.16, "C20": -0.18, "C22": -0.14, "C24": -0.16}, "work_function_eV": {"the_layer_alone": 5.09, "with_it": 4.0}, "wavenumbers_cm-1": "87 113 132 139 151 168 177 201 215 228 265 271 293 301 354 394 446 452 486 527 534 542 550 577 595 716 725 765 769 770 789 798 805 830 838 863 868 875 880 910 920 944 978 983 997 1023 1057 1073 1081 1095 1102 1208 1236 1252 1255 1288 1289 1324 1343 1345 1346 1387 1409 2713 2863 2873 2992 3010 3016 3027 3040 3060 3062 3077 3091", "to_the_nearest_spectators_Å": ["Mo1–H(l) 1.89", "H5–H(l) 2.03", "H15–H(l) 2.37"], "structure_Å": "Mo1 0.00 0.00 0.88; C2 -5.00 -0.05 1.56; H3 -5.59 -0.83 2.04; C4 -3.60 -0.42 1.29; H5 -3.35 -1.47 1.49; C6 -2.48 0.51 1.53; H7 -1.70 0.12 2.23; C8 -2.88 1.93 1.71; H9 -2.08 2.61 2.07; C10 -4.21 2.26 2.16; H11 -4.38 3.20 2.69; C12 -5.29 1.34 1.96; H13 -6.22 1.55 2.50; C14 1.67 -0.99 2.32; H15 1.62 -2.04 2.65; C16 3.02 -0.44 2.02; H17 3.85 -0.90 2.59; C18 3.05 0.95 1.68; H19 3.79 1.60 2.17; C20 1.69 1.58 1.60; H21 1.69 2.66 1.34; C22 0.76 1.25 2.64; H23 0.10 2.00 3.09; C24 0.72 -0.12 3.00; H25 0.09 -0.50 3.80; Mo(s) 1.88 0.50 -1.57; Mo(s) -0.50 -0.88 -1.66; Mo(s) -2.45 0.72 -0.64; Mo(s) -0.09 2.14 -0.76; Mo(s) -0.41 -2.98 -0.01; Mo(s) 2.01 -1.56 0.04; Mo(s) -4.84 -0.50 -0.75; Mo(s) -6.80 1.02 -0.01; Mo(s) -4.46 2.49 -0.03; Mo(s) -2.00 3.76 0.00; Mo(s) 4.30 -0.15 0.08; H(l) -0.77 -1.68 1.29; H(l) -2.30 -2.65 0.22; H(l) 1.33 -3.37 0.70"}, "doubts": ["Some of these results are doubtful; see the notes after them."], "notes_on_the_results": {"doubts": ["Mo(C6H6)2* has a ring that lies on the surface, and holds its Mo by only one carbon, so it's well on the way to splitting.", "Mo(C6H6)2* on the clean face has a ring that lies on the slab, and holds its Mo by only one carbon, so it's well on the way to splitting."]}, "run_times": ["a search for a fragment's layers with the learned potential PET-MAD (139 atoms): 1,909 s on 16 vCPUs (AMD EPYC).", "anneals by molecular dynamics, and relaxations with a learned potential, and not DFT (117 atoms): 124 s on one shared H100.", "relaxations with a learned potential, and not DFT, 2 runs (117 to 142 atoms): 2 to 3 s each on one shared H100.", "rev-vdW-DF2 relaxation of a slab in our DFT code, 10 runs (117 to 142 atoms): 101 to 722 s each on 16 vCPUs (AMD EPYC, Intel Xeon).", "rev-vdW-DF2 single point on a slab in our DFT code, with a search for lower electronic states, 7 runs (117 to 142 atoms): 66 to 1,106 s each on 16 vCPUs (AMD EPYC, Intel Xeon).", "a search for a fragment's poses with the learned potential PET-MAD (124 atoms): 1,890 s on 16 vCPUs (AMD EPYC).", "a search for a fragment's poses among spectators with the learned potential PET-MAD (142 atoms): 1,255 s on 16 vCPUs (Intel Xeon).", "a search for spectators' places around a held fragment with the learned potential PET-MAD (142 atoms): 228 s on 16 vCPUs (AMD EPYC).", "r²SCAN+rVV10 single point on a slab in our DFT code, with a search for lower electronic states, 4 runs (117 to 142 atoms): 314 to 705 s each on 16 vCPUs (AMD EPYC, Intel Xeon).", "optB88-vdW single point on a slab in our DFT code, with a search for lower electronic states, 4 runs (117 to 142 atoms): 72 to 201 s each on 16 vCPUs (AMD EPYC, Intel Xeon).", "RPBE single point on a slab in our DFT code, with a search for lower electronic states, 4 runs (117 to 142 atoms): 65 to 104 s each on 16 vCPUs (AMD EPYC, Intel Xeon).", "rev-vdW-DF2 force constants of an adsorbate by finite differences in our DFT code, 5 runs (142 atoms): 1,055 to 1,513 s each on 16 vCPUs (AMD EPYC, Intel Xeon).", "rev-vdW-DF2 relaxation with a molecule's height held in our DFT code, with the learned potential PET-MAD choosing the steps, 2 runs (142 atoms): 935 to 1,209 s each on 16 vCPUs (Intel Xeon)."]}